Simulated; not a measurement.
{"formula": "TlSr2IO6", "space_group": "R3", "property": "band gap", "method": {"name": "HSE06, without phonons or spin–orbit coupling, but for the values that name the coupling", "program": "dft", "known_error": "In our tests on 150 semiconductors to which it gave 1 to 4 eV, HSE06 missed the measured gap by 0.3 eV on average, and was up to about 1 eV too narrow in ionic ones."}, "notes": ["The change that spin–orbit coupling makes to the gap is from HSE06 made self-consistent with it.", "In our tests on five halides of Tl or Pb, HSE06's gap with the coupling was 0.4 to 1.0 eV narrower than the measured one.", "Coordinates of k are in the reciprocal axes of the conventional cell."], "values": {"band_gap_eV": 3.67, "gap_type": "indirect", "valence_top_at": "zone-boundary point k = (0, 0.5, 1)", "conduction_bottom_at": "zone-boundary point k = (0.5, 0, 0.5)", "least_direct_gap_eV": 3.84, "least_direct_gap_at": "zone-boundary point k = (0, 0, 1.5)", "band_gap_with_spin_orbit_eV": 3.61, "least_direct_gap_with_spin_orbit_eV": 3.78}, "structure": {"cell": {"a": 6.052, "c": 16.185}, "sites": [["Tl", "3a", 0, 0, 0], ["Sr", "3a", 0, 0, 0.2184], ["Sr", "3a", 0, 0, 0.7397], ["I", "3a", 0, 0, 0.5336], ["O", "9b", 0.0746, 0.4026, 0.1377], ["O", "9b", 0.0874, 0.6731, 0.2732]], "relaxed_in": "r²SCAN", "starting_structure": "a calculated one from the Alexandria database"}, "ground_state": {"method": "r²SCAN", "program": "dft", "energy_above_hull_meV_per_atom": 96, "band_gap_eV": 2.91, "band_gap_with_spin_orbit_eV": 2.86, "magnetic_order": "none"}, "run_times": {"this_property": ["HSE06 single point with band energies, 2 runs (10 atoms): 22 s (25 k-points, bands at 4 k-points) and 27 s (4×4×4 k-mesh, bands at 1 k-point) on 16 vCPUs (Intel Xeon).", "HSE06+SOC single point with band energies (10 atoms, 25 k-points, bands at 4 k-points): 2.9 min on 16 vCPUs (Intel Xeon).", "Together these used 59 vCPU-minutes."]}}